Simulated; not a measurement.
{"formula": "Ba3SrPa2N6", "space_group": "C2/m", "property": "relaxed structure and formation energy", "method": {"name": "r²SCAN", "program": "dft", "known_error": "On compounds of Pa to Cm in our tests, with or without rVV10, it missed over 50 measured formation enthalpies by 0.07 to 0.08 eV per atom and 147 volumes by 2.2% on average. Its competing phases and elements may have used any of our builds. Put on one zero, their energies agreed within 0.13 meV per atom in nine of ten, but about one magnetic run in fifty ended in another state."}, "notes": ["A learned potential took the relaxation's first steps, and DFT finished it. No distortion of lower symmetry was looked for, except any that an order of spins or orbitals brings, so the crystal may be unstable against one.", "The values with spin–orbit coupling rest on a further run, with no atom moved. All the others leave it out. With Pa to Cm we haven't tested the coupling's effect on the formation energy against measurement, and it can differ much between functionals and between programs.", "The hull is built from a list of measured and predicted phases of these elements, in the same method. Most of those were relaxed by a learned potential and then loosely by DFT, which in a few left the potential's cell as it was.", "In our tests the cohesive energies of Th to Cm missed by up to 1 eV per atom.", "A label such as Ba1 counts that element's sites, in the structure's order.", "The formation energy is relative to bcc Ba, fcc Sr (ferromagnetic in r²SCAN, unlike the real metal; the moments lower that metal by about 8 meV per Sr atom), tetragonal Pa and N₂ molecules.", "Our list of phases has no other structure of this formula, so none was compared.", "Few compounds of Pa have been made, so a missing competing phase is likelier than usual.", "Protactinium has no stable isotope, so this crystal is radioactive.", "Its two gaps alone don't show whether spin–orbit coupling has inverted the bands.", "With spin–orbit coupling a gap in r²SCAN is usually too narrow, unless the bands are inverted, so it needn't be nearer the real one than the gap without."], "caution": "Some of these results are doubtful; see the notes after them.", "values": {"formation_energy_eV_per_atom": -1.331, "energy_above_hull_meV_per_atom": 13, "cohesive_energy_eV_per_atom": 5.45, "band_gap_eV": 0.21, "gap_is_direct": true, "least_direct_gap_eV": 0.21, "density_g_per_cm3": 7.63, "volume_Å3_per_atom": 18.98, "magnetic_order": "none", "formation_energy_with_spin_orbit_eV_per_atom": -1.346, "band_gap_with_spin_orbit_eV": 0.08, "least_direct_gap_with_spin_orbit_eV": 0.08, "dimensions_of_bonding": 3, "is_polar": false, "nearest_neighbours_Å": {"Pa–N": 2.14, "Ba–N": 2.66, "Sr–N": 2.69}, "neighbours": {"Ba1": "6 N (4 at 2.77 and 2 at 3.04 Å)", "Ba2": "6 N at 2.66 to 3.19 Å [BaN₆ octahedron, uneven bonds, angles 75 to 101°]", "Sr": "6 N (4 at 2.69 and 2 at 2.79 Å) [SrN₆ octahedron, angles 75 to 105°]", "Pa": "6 N at 2.14 to 2.47 Å, 4 Pa (2 at 3.69 and 2 at 3.72 Å) and 2 Sr at 3.72 Å [PaN₆ octahedron, uneven bonds, angles 79 to 101°]", "N1": "2 Pa at 2.41 Å (101° apart), 3 Ba (1 at 2.66 and 2 at 2.93 Å) and 1 Sr at 2.79 Å", "N2": "3 Pa (1 at 2.31 and 2 at 2.47 Å) and 3 Ba (2 at 2.94 and 1 at 3.04 Å)", "N3": "1 Pa at 2.14 Å, 2 Sr at 2.69 Å and 3 Ba (2 at 2.77 and 1 at 3.19 Å)"}, "shortest_distances_of_other_pairs_Å": {"Ba–Ba": 3.65, "Sr–Sr": 3.72, "Ba–Pa": 3.8, "Ba–Sr": 3.81}, "lowest_mixture_of_other_formulas": [{"formula": "Ba2PaN3", "space_group": "Imm2", "share_of_atoms": 0.75, "formation_energy_eV_per_atom": -1.294, "structure_is_by_analogy": true}, {"formula": "Sr2PaN3", "space_group": "Fddd", "share_of_atoms": 0.25, "formation_energy_eV_per_atom": -1.497, "structure_is_from": "Alexandria"}], "energy_above_that_mixture_meV_per_atom": 13}, "structure": {"cell": {"a": 16.67, "b": 3.725, "c": 7.631, "beta": 106.03}, "sites": [["Ba", "2a", 0, 0, 0], ["Ba", "4i", 0.3374, 0, 0.6715], ["Sr", "2c", 0, 0, 0.5], ["Pa", "4i", 0.3307, 0, 0.1703], ["N", "4i", 0.1736, 0, 0.6314], ["N", "4i", 0.1874, 0, 0.0506], ["N", "4i", 0.4643, 0, 0.2363]], "relaxed_in": "r²SCAN", "before_relaxation": {"source": "a calculated one from the Alexandria database", "space_group": "C2/m", "cell": {"a": 16.793, "b": 3.75, "c": 7.674, "beta": 105.81}, "sites": [["Ba", "2a", 0, 0, 0], ["Ba", "4i", 0.3368, 0, 0.6702], ["Sr", "2c", 0, 0, 0.5], ["Pa", "4i", 0.3305, 0, 0.1694], ["N", "4i", 0.1733, 0, 0.6339], ["N", "4i", 0.1879, 0, 0.0501], ["N", "4i", 0.4637, 0, 0.237]]}}, "notes_on_the_results": {"notes": ["With a gap as narrow as this crystal's, r²SCAN can put the wrong valley lowest, as it does in Ge.", "Through its 6 N, Ba1 shares edges with 6 Ba, 2 Sr and 4 Pa, and corners with 4 Sr and 2 Pa. Through its 6 N, Ba2 shares edges with 6 Ba, 2 Sr and 4 Pa, and corners with 1 Sr and 5 Pa. Through its 6 N, Sr shares edges with 6 Ba, 2 Sr and 4 Pa, and corners with 6 Ba. Through its 6 N, Pa shares edges with 6 Ba, 2 Sr and 4 Pa, and corners with 6 Ba.", "No moments survive from a start with parallel spins.", "The band gap is direct, at the zone-boundary point k = (1, 0, 0). Here k is in the reciprocal axes of the conventional cell.", "In r²SCAN, a gap as narrow as this crystal's is often half the real one, or less."]}, "run_times": {"relaxation_and_ground_state": ["The learned potential PET-MAD, first guess at the structure, which DFT may not use (12 atoms): 14 s on 4 vCPUs (AMD EPYC).", "r²SCAN single point, 6 runs (12 atoms): from 9 s (60 k-points, light settings) to 39 s (200 k-points) on 4 vCPUs (Intel Xeon), summing to 2.2 min.", "r²SCAN relaxation (12 atoms, 200 k-points, 8 steps): 22 s on 16 vCPUs (Intel Xeon).", "r²SCAN single point with band energies (12 atoms, 96 k-points, bands at 178 k-points): 16 s on 16 vCPUs (Intel Xeon).", "r²SCAN single point with band energies, 2 runs (12 atoms, 96 k-points): 17 s (bands at 11 k-points) and 32 s (bands at 25 k-points) on 4 vCPUs (Intel Xeon).", "r²SCAN+SOC single point with band energies, 2 runs (12 atoms, 60 k-points): 13 s (bands at 12 k-points) and 29 s (with a search for the band edges over many further k-points) on 16 vCPUs (Intel Xeon).", "Together these used 34 vCPU-minutes."]}}